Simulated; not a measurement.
{"formula": "Cd2ZnO3", "space_group": "Imm2", "property": "self-trapping of a carrier as a small polaron", "of": {"carrier": "electron"}, "method": {"name": "r²SCAN supercell at one k-point, searched from several distortions in PBEsol, with the carrier's self-interaction avoided by taking its energy from an orbital of the distorted, neutral cell and its forces from a run with a twentieth of it", "program": "VASP 6.6.1, with our DFT code for the permittivities", "known_error": "In 34 cases in oxides and halides, of which only three were free holes, it agreed with measurement on whether a carrier traps itself."}, "notes": ["A starting distortion around a single atom was calculated for Cd, and for no other element.", "The remaining notes are on the crystal's structure and ground state.", "The gap of an oxide of Zn, Cd, In or tetravalent Sn in r²SCAN is often half the real one."], "values": {"trapping_energy_eV": 0.0}, "structure": {"cell": {"a": 3.42, "b": 10.414, "c": 4.924}, "sites": [["Cd", "4d", 0, 0.3369, 0], ["Zn", "2a", 0, 0, 0.0044], ["O", "2b", 0, 0.5, 0.7157], ["O", "4d", 0, 0.1548, 0.7773]], "relaxed_in": "r²SCAN", "starting_structure": "a calculated one from the Alexandria database"}, "ground_state": {"method": "r²SCAN", "program": "our DFT code", "energy_above_hull_meV_per_atom": 77, "magnetic_order": "none"}, "notes_on_the_results": {"notes": ["The supercell has 54 atoms, and its images lie 10.3 Å apart. In that cell, at one mean-value k-point, away from Γ, VASP relaxed two starting distortions with PBEsol, in which none bound the electron, and then the likeliest of them with r²SCAN. In r²SCAN, at that k-point, the undistorted cell's lowest empty orbital is 61% on O, 27% on Cd and 12% on Zn, counting only what lies within spheres about the atoms, which would miss much of it if it is s-like.", "No self-trapped electron was found. From the likeliest starting structure it spread too far to count as localised in both functionals, even when the forces that it exerts on the atoms were artificially increased. So the trapping energy is given as 0. A large polaron, wider than the cell, isn't ruled out."]}, "run_times": {"this_property": ["Our DFT code, r²SCAN single point (6 atoms, 120 k-points): 5 s on 4 vCPUs (Intel Xeon 6975P-C).", "Our DFT code, r²SCAN DFPT permittivity and Born charges with their ground state (6 atoms, 135 k-points): 6.2 min on 4 vCPUs (AMD EPYC 7R32).", "Our DFT code, r²SCAN DFPT Γ-point phonons with their ground state (6 atoms, 135 k-points): 12 min on 4 vCPUs (Intel Xeon 6975P-C)."]}}